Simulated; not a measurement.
{"formula": "PrP5O14", "space_group": "P2_1/c", "property": "Bader charges", "method": {"name": "r²SCAN, with Bader's analysis of the density", "program": "our DFT code", "known_error": "In our tests on ten compounds of lanthanides with 4f in the core, our DFT code's charge on the lanthanide was 0.03 to 0.08 e higher than VASP's, and no other element's differed by more."}, "notes": ["Sites are numbered by element in the order of the structure's list, and are given only where an element's atoms differ by 0.05 e or more.", "A Bader charge is not an oxidation state: in a salt it's usually smaller, and in an alloy it also counts how the atoms share the space.", "Our own script averages the atoms' charges, and gives any maximum of the density on a bond between two like atoms of a non-metal or metalloid to those atoms.", "The remaining notes are on the crystal's structure and ground state.", "Pr is calculated as trivalent, with its 4f electrons held in the core, so their moment and levels are left out. Its PAW file is pslibrary's, regenerated with an added f projector that was set by agreement with VASP.", "Pr's filled 4f level can really lie above the anions' bands, and narrow the gap greatly.", "The gap in r²SCAN is usually too narrow, unless a real 4f level lies inside it."], "structure": {"cell": {"a": 8.811, "b": 9.082, "c": 13.104, "beta": 90.66}, "sites": [["Pr", "4e", 0.2232, 0.1905, 0.0016], ["P", "4e", 0.0101, 0.5077, 0.7058], ["P", "4e", 0.1865, 0.747, 0.4998], ["P", "4e", 0.2527, 0.5479, 0.1643], ["P", "4e", 0.276, 0.552, 0.8372], ["P", "4e", 0.4921, 0.0026, 0.8241], ["O", "4e", 0.0338, 0.6854, 0.9925], ["O", "4e", 0.083, 0.1189, 0.8482], ["O", "4e", 0.087, 0.114, 0.1528], ["O", "4e", 0.088, 0.5673, 0.205], ["O", "4e", 0.1325, 0.5995, 0.7731], ["O", "4e", 0.2104, 0.5863, 0.4983], ["O", "4e", 0.2685, 0.0944, 0.3836], ["O", "4e", 0.2815, 0.0891, 0.6088], ["O", "4e", 0.2749, 0.6924, 0.1008], ["O", "4e", 0.2962, 0.6832, 0.9136], ["O", "4e", 0.3605, 0.5794, 0.2572], ["O", "4e", 0.4141, 0.5815, 0.7664], ["O", "4e", 0.4171, 0.115, 0.1275], ["O", "4e", 0.4236, 0.1223, 0.8842]], "relaxed_in": "r²SCAN", "starting_structure": "a calculated one from the Materials Project"}, "values": {"mean_charges_e": {"Pr": 2.47, "P": 3.88, "O": -1.56}, "charges_of_unlike_sites_e": {"O1": -1.54, "O2": -1.54, "O3": -1.54, "O4": -1.6, "O5": -1.6, "O6": -1.55, "O7": -1.53, "O8": -1.53, "O9": -1.59, "O10": -1.59, "O11": -1.6, "O12": -1.6, "O13": -1.53, "O14": -1.53}, "mean_basin_volumes_Å3": {"Pr": 16.8, "P": 2.9, "O": 16.2}}, "ground_state": {"method": "r²SCAN", "program": "our DFT code", "energy_above_hull_meV_per_atom": 0, "magnetic_order_without_4f_moments": "none"}, "run_times": {"this_property": ["Our DFT code, r²SCAN single point with Bader charges (80 atoms, 36 k-points): 87 s on 16 vCPUs (AMD EPYC)."]}}